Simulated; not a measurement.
{"formula": "LaAuZn3", "space_group": "Cmcm", "property": "plasma frequency and Fermi velocity", "method": {"name": "r²SCAN", "program": "The DFT code and BoltzTraP2 26.3.1", "known_error": "In our tests on 28 metals, its plasma frequencies missed the measured ones by 13% in the median and were mostly too high, most of all in the magnets Fe and FeSn, at 1.7 and 2.6 times the measured."}, "notes": ["BoltzTraP2 interpolated the bands from 1184 irreducible k-points. The sums over the Fermi surface are at 300 K, without spin–orbit coupling. The plasma frequency is Drude's, unscreened. All electrons are taken to have one mean free path λ, which isn't calculated. Correlations that make electrons heavier are left out."], "values": {"plasma_frequency_eV": 3.89, "rms_fermi_velocity_1e5_m_per_s": 3.69, "resistivity_times_mean_free_path_1e-16_ohm_m2": 13.9, "lowest_plasma_frequency_eV": 3.49, "highest_plasma_frequency_eV": 4.33, "resistivity_times_mean_free_path_along_best_axis_1e-16_ohm_m2": 11.1, "resistivity_times_mean_free_path_along_worst_axis_1e-16_ohm_m2": 18.4}, "structure": {"cell": {"a": 6.354, "b": 10.518, "c": 5.97}, "sites": [["La", "4c", 0, 0.2682, 0.25], ["Au", "4c", 0, 0.6113, 0.25], ["Zn", "4c", 0, 0.8543, 0.25], ["Zn", "8e", 0.2125, 0, 0]], "relaxed_in": "r²SCAN", "starting_structure": "a calculated one from the Alexandria database"}, "ground_state": {"method": "r²SCAN", "program": "dft", "energy_above_hull_meV_per_atom": 11, "magnetic_order": "none"}, "notes_on_the_results": {"notes": ["The plasma frequency is 4.33 eV along c, 3.80 along a and 3.49 along b, with a root mean square of 3.89. On their own k-mesh, these sums have 0.85 states per eV and atom at the Fermi level.", "The resistivity times λ is 11.1 × 10⁻¹⁶ Ω m² along c, 14.2 along a and 18.4 along b, with a harmonic mean of 13.9."]}, "run_times": {"this_property": ["r²SCAN single point with band energies, 7 runs (10 atoms, 240 k-points): from 10 s (bands at 80 k-points) to 39 s (bands at 1,184 k-points) on 16 vCPUs (AMD EPYC), summing to 2.4 min.", "BoltzTraP2, band interpolation and Boltzmann transport, 4 runs (10 atoms): from 5 s (7 bands, 80 irreducible k-points) to 13 s (6 bands, 1,184 irreducible k-points) on 4 vCPUs (Intel Xeon), summing to 31 s.", "Together these used 40 vCPU-minutes."]}}